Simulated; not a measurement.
{"formula": "TaV2", "space_group": "Fd-3m", "property": "relaxed structure and ground state", "method": {"name": "vdW-DF2", "program": "VASP 6.6.1", "in_general": "The crystal is relaxed with density functional theory in VASP, a plane-wave PAW code, using vdW-DF2, a nonlocal van der Waals functional, with spin. DFT starts from a learned potential's guess (PET-MAD or PET-OMat) where that lies near the starting structure, and from the starting structure too where the guess goes far. A few collinear magnetic orders are tried wherever a moment survives, and the relaxation keeps the starting symmetry unless such an order lowers it. All this is at 0 K, for perfectly ordered crystals, without zero-point energy, spin–orbit coupling or a Hubbard U. VASP gives the energies, forces and stresses, and our own optimiser moves the atoms and the cell, with the stress corrected for the finite cutoff."}, "structure": {"origin_choice": 2, "cell": {"a": 7.241}, "sites": [["Ta", "8a", 0.125, 0.125, 0.125], ["V", "16d", 0.5, 0.5, 0.5]], "relaxed_in": "vdW-DF2", "starting_structure": "a measured one from the Crystallography Open Database", "before_relaxation": {"space_group": "Fd-3m", "origin_choice": 2, "cell": {"a": 7.16}, "sites": [["Ta", "8a", 0.125, 0.125, 0.125], ["V", "16d", 0.5, 0.5, 0.5]]}}, "values": {"volume_Å3_per_atom": 15.82, "density_g_per_cm3": 9.9, "formation_energy_eV_per_atom": -0.097, "band_gap_eV": 0.0, "magnetic_order": "none"}, "measured": ["Measured at an unlisted temperature: a = 7.160 Å (Vestnik Moskovskogo Universiteta, Khimiya 11, 696, 1970; COD 1527465). The relaxed volume is 3.4% larger."], "notes_on_the_results": {"notes": ["Relaxed TaV₂: space group Fd-3m, 6 atoms in the primitive cell, 15.82 Å³ per atom, 9.90 g/cm³", "Neighbours: Ta has 12 V at 3.00 Å and 4 Ta at 3.14 Å. V has 6 V at 2.56 Å and 6 Ta at 3.00 Å [icosahedron].", "Formation energy: −0.097 eV per atom, from bcc Ta (space group Im-3m) and bcc V (space group Im-3m).", "Magnetism: no moments. No lower state came from starting with parallel or opposed spins.", "Band gap (vdW-DF2): none, so it is a metal. The density of states at the Fermi level, averaged over about 0.1 eV, is 1.82 per eV per atom."]}, "run_times": {"this_calculation": ["VASP, vdW-DF2 single point, 10 runs: from 34 s (6 atoms, 6×6×6 k-mesh, light settings) to 2.5 min (12 atoms, 108 k-points, spin-polarised, light settings) on 16 vCPUs, summing to 14 min.", "The learned potential PET-OMat, finite-difference Hessian to precondition DFT's relaxation (6 atoms): 7 s on 4 vCPUs (Intel Xeon).", "VASP, vdW-DF2 relaxation (6 atoms, 6×6×6 k-mesh, 3 steps): 2.6 min on 16 vCPUs (Intel Xeon).", "VASP, vdW-DF2 single point with band energies (6 atoms, 8×8×8 k-mesh, bands at 51 k-points): 74 s on 16 vCPUs (Intel Xeon).", "Together these used 4.9 vCPU-hours."]}}